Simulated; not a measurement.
{"formula": "K8Au2OSe", "space_group": "Cmmm", "property": "Bader charges", "method": {"name": "r²SCAN, with Bader's analysis of the density", "program": "our DFT code", "known_error": "In our tests on over 100 crystals, our DFT code's and VASP's mean charges of an element differed by 0.01 e in the median, and by about 0.3 e at most, in perchlorates, where our DFT code's match a calculation with all the electrons."}, "notes": ["Sites are numbered by element in the order of the structure's list, and are given only where an element's atoms differ by 0.05 e or more.", "A Bader charge is not an oxidation state: in a salt it's usually smaller, and in an alloy it also counts how the atoms share the space.", "Our own script averages the atoms' charges, and gives any maximum of the density on a bond between two like atoms of a non-metal or metalloid to those atoms.", "Electrons between the atoms, as in an electride, count as an atom's unless the density has a maximum there.", "The values leave out spin–orbit coupling."], "values": {"mean_charges_e": {"K": 0.69, "Au": -1.2, "O": -1.51, "Se": -1.63}, "charges_of_unlike_sites_e": {"K1": 0.59, "K2": 0.74, "K3": 0.72}, "mean_basin_volumes_Å3": {"K": 32.1, "Au": 69.3, "O": 22.5, "Se": 69.4}}, "structure": {"cell": {"a": 10.413, "b": 10.951, "c": 8.73}, "sites": [["K", "4i", 0, 0.2674, 0], ["K", "4j", 0, 0.1975, 0.5], ["K", "8o", 0.3187, 0, 0.2097], ["Au", "4k", 0, 0, 0.166], ["O", "2b", 0.5, 0, 0], ["Se", "2c", 0.5, 0, 0.5]], "relaxed_in": "r²SCAN", "starting_structure": "a calculated one from the Alexandria database"}, "ground_state": {"method": "r²SCAN", "program": "our DFT code", "energy_above_hull_meV_per_atom": 80, "magnetic_order": "none"}, "notes_on_the_results": {"notes": ["The basins leave out 2% of the cell, where the density is under 0.001 electrons per bohr³.", "The remaining notes are on the crystal's structure and ground state.", "The crystal's relaxation began in space group P2/m with 12 atoms in the primitive cell, and ended within 0.03 Å of the higher symmetry of space group Cmmm."]}, "run_times": {"this_property": ["Our DFT code, r²SCAN single point with Bader charges (12 atoms, 200 k-points): 22 s on 16 vCPUs (Intel Xeon)."]}}